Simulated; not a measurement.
{"formula": "CsRb2SrCl5", "space_group": "Immm", "property": "band gap", "method": {"name": "HSE06, without phonons or spin–orbit coupling, but for the values that name the coupling", "program": "dft"}, "notes": ["Coordinates of k are in the reciprocal axes of the conventional cell."], "structure": {"cell": {"a": 5.452, "b": 7.701, "c": 15.797}, "sites": [["Cs", "2a", 0, 0, 0], ["Rb", "4j", 0.5, 0, 0.2935], ["Sr", "2c", 0.5, 0.5, 0], ["Cl", "2d", 0.5, 0, 0.5], ["Cl", "8l", 0, 0.2511, 0.3678]], "relaxed_in": "r²SCAN+rVV10", "starting_structure": "a calculated one from the Alexandria database"}, "values": {"band_gap_eV": 5.85, "gap_type": "direct", "valence_top_at": "Γ", "conduction_bottom_at": "Γ", "least_direct_gap_eV": 5.85, "band_gap_with_spin_orbit_eV": 5.85}, "ground_state": {"method": "r²SCAN+rVV10", "program": "dft", "energy_above_hull_meV_per_atom": 58, "band_gap_eV": 5.07, "magnetic_order": "none"}, "notes_on_the_results": {"notes": ["The valence bands are as high at the zone-boundary point k = (0, 0, 1), to within 0.01 eV.", "Spin–orbit coupling doesn't change the gap in r²SCAN on this structure, and so is taken not to change HSE06's."], "on_the_method": {"known_error": "In our tests on ten ionic halides to which it gave 4 to 6 eV, HSE06 was 1.1 to 2.6 eV narrower than the measured band gap."}}, "run_times": {"this_property": ["HSE06 single point with band energies (9 atoms, 16 k-points, bands at 3 k-points): 12 s on 16 vCPUs (Intel Xeon).", "r²SCAN single point, 2 runs (9 atoms): 4 s (24 k-points) and 11 s (135 k-points) on 4 vCPUs.", "r²SCAN single point with band energies, 2 runs (9 atoms, 24 k-points): 7 s (bands at 8 k-points) and 9 s (bands at 48 k-points) on 4 vCPUs.", "r²SCAN+SOC single point with band energies (9 atoms, 24 k-points, with a search for the band edges over many further k-points): 18 s on 16 vCPUs (Intel Xeon).", "Together these used 10 vCPU-minutes.", "Of these, the runs added for a study of the band edges with spin–orbit coupling (methods run: r²SCAN, r²SCAN+SOC) used 6.9 vCPU-minutes.", "A calculation may also rest on runs that weren't added for it."]}}